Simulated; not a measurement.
{"formula": "RbAgCu2Cl4", "space_group": "I222", "property": "relaxed structure and formation energy", "method": {"name": "r²SCAN+rVV10", "program": "dft"}, "notes": ["A learned potential took the relaxation's first steps, and DFT finished it. No distortion of lower symmetry was looked for, except any that an order of spins or orbitals brings, so the crystal may be unstable against one.", "The hull is built from a list of measured and predicted phases of these elements, in the same method. Most of those were relaxed by a learned potential and then loosely by DFT, which in a few left the potential's cell as it was.", "In our tests the cohesive energies of 22 transition metals missed by 0.4 eV per atom on average, and a compound carries its elements' errors in proportion.", "The formation energy is relative to bcc Rb, fcc Ag, fcc Cu and Cl₂ molecules.", "Our list of phases has no other structure of this formula, so none was compared.", "r²SCAN binds monovalent Cu in halides too weakly against divalent Cu and the metal, by 0.3 to 0.5 eV for each Cu atom in our tests against measurement. So it makes the real CuCl, CuBr and CuI unstable, and halides with less Cu too stable.", "r²SCAN+rVV10 puts Cu's and Ag's filled d levels too high, so such a compound's gap is typically 1 to 2 eV too narrow, and can close."], "structure": {"cell": {"a": 6.64, "b": 7.596, "c": 7.908}, "sites": [["Rb", "2a", 0, 0, 0], ["Ag", "2c", 0, 0, 0.5], ["Cu", "4j", 0, 0.5, 0.1637], ["Cl", "8k", 0.2465, 0.3214, 0.8152]], "relaxed_in": "r²SCAN+rVV10", "before_relaxation": {"source": "a calculated one from the Alexandria database", "space_group": "I222", "cell": {"a": 6.751, "b": 7.984, "c": 8.442}, "sites": [["Rb", "2a", 0, 0, 0], ["Ag", "2c", 0, 0, 0.5], ["Cu", "4j", 0, 0.5, 0.1589], ["Cl", "8k", 0.2465, 0.3333, 0.8211]]}}, "values": {"formation_energy_eV_per_atom": -1.032, "energy_above_hull_meV_per_atom": 43, "cohesive_energy_eV_per_atom": 3.22, "band_gap_eV": 2.11, "gap_is_direct": false, "least_direct_gap_eV": 2.76, "density_g_per_cm3": 3.85, "volume_Å3_per_atom": 24.93, "magnetic_order": "none", "dimensions_of_bonding": 3, "is_polar": false, "nearest_neighbours_Å": {"Cu–Cl": 2.13, "Ag–Cl": 2.61, "Rb–Cl": 3.28}, "neighbours": {"Rb": "8 Cl (4 at 3.28 and 4 at 3.30 Å)", "Ag": "4 Cl at 2.61 Å [AgCl₄ tetrahedron, angles 100 to 117°]", "Cu": "2 Cl at 2.13 Å (171° apart) and 1 Cu at 2.59 Å [2 more Cl at 3.20 Å]", "Cl": "1 Cu at 2.13 Å, 1 Ag at 2.61 Å (Cu–Cl–Ag 97°) and 2 Rb at 3.28 and 3.30 Å"}, "shortest_distances_of_other_pairs_Å": {"Ag–Cu": 3.56, "Rb–Ag": 3.95}, "lowest_mixture_of_other_formulas": [{"formula": "RbCuCl3", "space_group": "I4/mcm", "share_of_atoms": 0.625, "formation_energy_eV_per_atom": -1.451, "structure_is_from": "the Materials Project"}, {"formula": "AgCl", "space_group": "Fm-3m", "share_of_atoms": 0.25, "formation_energy_eV_per_atom": -0.673, "structure_is_from": "the Materials Project"}, {"formula": "Cu", "share_of_atoms": 0.125}], "energy_above_that_mixture_meV_per_atom": 43}, "notes_on_the_results": {"notes": ["The relaxed crystal is itself among the listed phases, one from Alexandria.", "No moments survive from a start with parallel spins.", "The band gap is indirect, from the zone-boundary point k = (0, 0, 1) to Γ. The least direct gap lies at Γ. Here k is in the reciprocal axes of the conventional cell."], "on_the_method": {"known_error": "On compounds with a large volume per atom in our tests, it missed measured formation enthalpies by 0.06 eV per atom and volumes by 1.7% on average. Its competing phases and elements may have used any of our builds. Put on one zero, their energies agreed within 0.13 meV per atom in nine of ten, but about one magnetic run in fifty ended in another state."}}, "run_times": {"relaxation_and_ground_state": ["The learned potential PET-MAD, first guess at the structure, which DFT may not use (8 atoms): 11 s on 4 vCPUs (Intel Xeon).", "r²SCAN+rVV10 single point, 2 runs (8 atoms): 15 s (45 k-points, spin-polarised) and 18 s (192 k-points) on 4 vCPUs (Intel Xeon 6975P-C).", "r²SCAN+rVV10 relaxation (8 atoms, 45 k-points, 6 steps): 12 s on 4 vCPUs (AMD EPYC 9R45).", "r²SCAN+rVV10 single point with band energies, 2 runs (8 atoms, 45 k-points): 11 s (bands at 8 k-points) and 19 s (bands at 51 k-points) on 4 vCPUs (Intel Xeon).", "Together these used 5.7 vCPU-minutes."]}}